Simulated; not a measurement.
{"material": "amorphous Hf₅₀Zr₃₄Al₁₆ oxynitride with 23% N", "nominal_atomic_percent": {"Al": 5.88, "Hf": 18.37, "N": 14.55, "O": 48.71, "Zr": 12.49}, "how_its_cells_were_made": "The learned potential PET-MAD-S 1.6 cooled 6 melts of about 98 atoms (starting temperature 4200 to 4400 K) at 92 to 290 K/ps, with its pressure corrected to DFT's, to 45% of their starting temperature, and then to 300 K in a few ps. VASP, in r²SCAN+rVV10 without spin, then relaxed each glass's atoms and volume at 0 K. Springs kept the hot anions from pairing. So fast a quench leaves more disorder than a real glass has, and the composition may really crystallise or unmix.", "cells": 6, "density": {"method": "The volume that VASP's r²SCAN+rVV10 gave after the learned potential's quench.", "known_error": "It was 4% from the measured density (root mean square) in 45 oxide glasses and dense films.", "g_per_cm3": 7.47}, "thermal_conductivity": {"method": "Calculated by the harmonic theory of Allen and Feldman, in r²SCAN+rVV10 without spin, by our plane-wave PAW DFT code. That relaxed each cell's atoms again at its volume, to 0.003 eV/Å, and found its force constants by perturbation theory, at 500 eV and Γ. They were interpolated to 4×4×4 wavevectors, with the long-ranged forces of the Born charges. A mode's diffusivity sums its couplings to the others by the heat flux, and we gave that sum's delta function a Gaussian's standard deviation of 1.2 to 1.3 meV, which is four spacings of the lower half of the modes. The modes have Bose–Einstein statistics, and the structure is frozen at every temperature. Anharmonicity, the long free paths of sound waves, any electrons' heat and a film's interfaces are left out.", "known_error": "It usually reads low, and it failed its check on films. For about 55 bulk oxide glasses at room temperature, it gave a median 0.8 of the measured value, and 0.65 to 1.1 for eight in ten. About a quarter of those were measured as diffusivities, which we multiplied by our own heat capacities. For 19 oxide and nitride films the median was 0.8 too, but that range was 0.5 to 1.6, and it predicted the changes between one laboratory's films no better than assuming none. In–Zn and In–Ga–Zn oxides read 0.45 to 0.75, and no oxide of Hf or Zr could be checked. Other temperatures are nearly unchecked, and the cold values can be much lower still, as Si₃N₄'s was at 100 K.", "numerical_tests": "In tests on three to fourteen oxide cells each, other k-points, a higher cutoff or HSE06 moved the value at 300 K by under 2%. Twice the atoms moved Al₂O₃'s by 2%, and SiO₂'s by −1 ± 8%. VASP's force constants, with our own sum, agreed within 3% in two cells.", "cautions": ["Some of these results are doubtful; see the notes after them."], "at_300_k_w_per_m_k": 0.85, "its_standard_error_over_the_cells": 0.01, "by_cell_at_300_k_w_per_m_k": {"1": 0.843, "2": 0.836, "3": 0.842, "4": 0.842, "5": 0.828, "6": 0.908}, "thermal_diffusivity_at_300_k_mm2_per_s": 0.342, "by_temperature_w_per_m_k": {"100 K": 0.403, "150 K": 0.567, "200 K": 0.692, "250 K": 0.784, "300 K": 0.85, "400 K": 0.933, "500 K": 0.98, "600 K": 1.01}, "notes_on_the_results": {"cautions": ["In cell 1, the Bragg reflections are near or over our limit for a glass, so there may be some crystalline order."]}}, "minimum_thermal_conductivity": {"method": "Cahill and Pohl's formula, for comparison, with the speeds of sound from Voigt's averages of VASP's r²SCAN+rVV10 elastic constants. For those a learned potential proposed how the ions follow a strain.", "known_error": "For about 75 oxides and nitrides, the value at 300 K was a median 1.0 times the measured one, and 0.7 to 1.6 for eight in ten. Such cells' Young's moduli average about a fifth under the measured ones, so the speeds are probably a tenth low.", "longitudinal_and_transverse_speeds_km_per_s": [5.49, 2.81], "at_300_k_w_per_m_k": 1.0, "at_high_temperature_w_per_m_k": 1.2}, "thermodynamics": {"method": "Our harmonic sums over the same r²SCAN+rVV10 modes of our DFT code, at constant volume.", "known_error": "They weren't checked against measurements. They leave out anharmonicity, expansion, the glass transition and the configurational entropy.", "heat_capacity_j_per_g_k": {"100 K": 0.132, "150 K": 0.202, "200 K": 0.258, "250 K": 0.301, "300 K": 0.333, "400 K": 0.374, "500 K": 0.397, "600 K": 0.412}, "vibrational_entropy_at_300_k_j_per_k_and_mole_of_atoms": 18.9, "zero_point_energy_mev_per_atom": 71.1}, "vibrations": {"method": "Our sums over the same harmonic r²SCAN+rVV10 modes and Allen–Feldman diffusivities of our DFT code, with the cells pooled. A participation ratio is 1 where all atoms share a mode's energy equally.", "known_error": "They weren't checked against measurements. In four cells of various glasses, VASP's wavenumbers agreed within about 5 cm⁻¹ (root mean square). So small a cell describes the lowest band poorly, and overstates a localised mode's participation ratio.", "columns": ["per cent of the modes", "their mean diffusivity in mm²/s", "per cent of the conductivity at 300 K", "their mean participation ratio at Γ", "per cent of the infrared intensity at Γ, by the Born charges of every cell"], "by_wavenumber_per_cm": {"0 to 50": [1.4, 0.956, 5.2, 0.14, 0.1], "50 to 100": [6.7, 0.511, 13.3, 0.21, 0.7], "100 to 150": [9.7, 0.396, 14.7, 0.24, 1.3], "150 to 200": [8.4, 0.36, 11.2, 0.32, 3.5], "200 to 250": [7.8, 0.316, 8.9, 0.36, 5.8], "250 to 300": [7.6, 0.286, 7.4, 0.36, 9.4], "300 to 350": [7.0, 0.287, 6.5, 0.37, 10.5], "350 to 400": [6.7, 0.305, 6.2, 0.36, 13.2], "400 to 450": [6.9, 0.314, 6.2, 0.35, 12.7], "450 to 500": [7.0, 0.303, 5.6, 0.33, 11.6], "500 to 550": [6.9, 0.292, 4.8, 0.31, 10.0], "550 to 600": [5.9, 0.277, 3.5, 0.29, 7.4], "600 to 650": [4.2, 0.26, 2.1, 0.27, 4.7], "650 to 700": [3.7, 0.257, 1.7, 0.26, 1.9], "700 to 750": [3.8, 0.251, 1.5, 0.23, 2.5], "750 to 800": [3.1, 0.192, 0.8, 0.15, 2.0], "800 to 850": [2.0, 0.156, 0.4, 0.09, 1.5], "850 to 900": [1.0, 0.089, 0.1, 0.04, 1.0], "900 to 950": [0.2, 0.066, 0.0, 0.04, 0.2], "1000 to 1050": [0.1, 0.006, 0.0, 0.02, 0.1]}}, "dielectric_response": {"method": "Perturbation theory in r²SCAN+rVV10 by our DFT code, on a shifted 2×2×2 mesh, with the ions' part from the harmonic modes at Γ. One soft mode can dominate that part in a cell, so these are medians over every cell.", "known_error": "These weren't themselves checked against measurements. In 356 oxide cells both constants were a median 2% above those of a method in VASP, whose static constant erred by about 25% against measured oxides. That one was 1.6 to 1.8 times too high for five of nine films with much La or Zr, and only 0.4 to 0.6 of the four highest measured constants, those of Nb₂O₅, SrTa₂O₆, LaLuO₃ and a bismuth borate.", "electronic_dielectric_constant": 4.98, "static_dielectric_constant": 21.6, "mean_born_charges_e": {"Al": 2.96, "Hf": 4.88, "N": -3.15, "O": -2.56, "Zr": 5.1}}, "notes_on_the_results": {"remarks": ["1 of the 6 melts showed Bragg peaks at first, and ended amorphous only when cooled again, faster."]}, "run_times": ["r²SCAN+rVV10 relaxation, perturbation theory with a field and Allen–Feldman sums in our DFT code, 6 runs (95 to 101 atoms): 582 to 1,019 s each on 16 vCPUs (AMD EPYC)."]}